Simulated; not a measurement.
{"formula": "MnNiP", "space_group": "P2_1/m", "property": "relaxed structure and formation energy", "method": {"name": "r²SCAN", "program": "dft", "known_error": "On magnetic metals in our tests, it missed measured formation enthalpies by 0.08 eV per atom and volumes by 2% on average. Its competing phases and elements may have used any of our builds. Put on one zero, their energies agreed within 0.13 meV per atom in nine of ten, but about one magnetic run in fifty ended in another state."}, "notes": ["A learned potential took the relaxation's first steps, and DFT finished it. No distortion of lower symmetry was looked for, except any that an order of spins or orbitals brings, so the crystal may be unstable against one.", "The hull is built from a list of measured and predicted phases of these elements, in the same method. Most of those were relaxed by a learned potential and then loosely by DFT, which in a few left the potential's cell as it was.", "In our tests the cohesive energies of 22 transition metals missed by 0.4 eV per atom on average, and a compound carries its elements' errors in proportion.", "The states at the Fermi level are averaged over about 0.1 eV.", "A label such as Mn1 counts that element's sites, in the structure's order.", "A non-collinear magnetic order, of which none was calculated, may be lower.", "r²SCAN can give a metal moments that are too large, or that the real one lacks, and can choose the wrong order.", "r²SCAN's large moments on Mn made several metals' volumes over 5% too large in our tests."], "caution": "Some of these results are doubtful; see the notes after them.", "structure": {"cell": {"a": 5.879, "b": 3.573, "c": 10.318, "beta": 90.05}, "sites": [["Mn", "2e", 0.0301, 0.25, 0.1163], ["Mn", "2e", 0.1426, 0.25, 0.4193], ["Mn", "2e", 0.5194, 0.25, 0.2143], ["Ni", "2e", 0.1443, 0.25, 0.713], ["Ni", "2e", 0.5153, 0.25, 0.5882], ["Ni", "2e", 0.6476, 0.25, 0.96], ["P", "2e", 0.2659, 0.25, 0.9169], ["P", "2e", 0.7357, 0.25, 0.4125], ["P", "2e", 0.7711, 0.25, 0.7504]], "relaxed_in": "r²SCAN", "before_relaxation": {"source": "a calculated one from the Alexandria database", "space_group": "P2_1/m", "cell": {"a": 5.915, "b": 3.414, "c": 10.196, "beta": 90.05}, "sites": [["Mn", "2e", 0.0306, 0.25, 0.1061], ["Mn", "2e", 0.1364, 0.25, 0.4248], ["Mn", "2e", 0.5474, 0.25, 0.216], ["Ni", "2e", 0.1213, 0.25, 0.7093], ["Ni", "2e", 0.5133, 0.25, 0.5889], ["Ni", "2e", 0.64, 0.25, 0.9544], ["P", "2e", 0.2583, 0.25, 0.9127], ["P", "2e", 0.7454, 0.25, 0.4149], ["P", "2e", 0.759, 0.25, 0.7498]]}}, "values": {"formation_energy_eV_per_atom": -0.635, "energy_above_hull_meV_per_atom": 0, "cohesive_energy_eV_per_atom": 4.39, "band_gap_eV": 0.0, "states_at_fermi_level_per_eV_per_atom": 0.38, "unenhanced_sommerfeld_coefficient_mJ_per_K2_per_mol_of_atoms": 0.89, "density_g_per_cm3": 6.65, "volume_Å3_per_atom": 12.04, "magnetic_order": "antiferromagnetic", "kind_of_order_is_decided_in_this_method": true, "net_moment_μB_per_formula_unit": 0.0, "dimensions_of_bonding": 3, "is_polar": false, "nearest_neighbours_Å": {"Ni–P": 2.22, "Mn–P": 2.39}, "neighbours": {"Mn1": "5 P (1 at 2.48, 2 at 2.52 and 2 at 2.54 Å), 5 Ni (2 at 2.71, 2 at 2.72 and 1 at 2.77 Å) and 3 Mn (2 at 3.01 and 1 at 3.05 Å)", "Mn2": "5 P (1 at 2.39, 2 at 2.55 and 2 at 2.59 Å), 6 Ni at 2.69 to 3.03 Å and 3 Mn (2 at 2.96 and 1 at 3.06 Å)", "Mn3": "5 P (1 at 2.41, 2 at 2.50 and 2 at 2.57 Å), 7 Ni (4 at 2.72, 1 at 2.73 and 2 at 2.77 Å) and 2 Mn at 3.05 and 3.06 Å", "Ni1": "4 P (1 at 2.22, 1 at 2.23 and 2 at 2.32 Å), 1 Ni at 2.53 Å and 6 Mn (2 at 2.71, 2 at 2.77 and 2 at 2.81 Å) [NiP₄ tetrahedron, angles 99 to 116°]", "Ni2": "4 P (1 at 2.23, 1 at 2.25 and 2 at 2.32 Å), 3 Ni (1 at 2.53 and 2 at 2.56 Å) and 5 Mn (2 at 2.69, 2 at 2.72 and 1 at 2.80 Å) [NiP₄ tetrahedron, angles 101 to 115°]", "Ni3": "4 P (2 at 2.25, 1 at 2.28 and 1 at 2.29 Å), 2 Ni at 2.62 Å and 6 Mn (4 at 2.72, 1 at 2.73 and 1 at 2.77 Å) [NiP₄ tetrahedron, angles 97 to 118°]", "P1": "4 Ni (1 at 2.22, 2 at 2.25 and 1 at 2.29 Å) and 5 Mn (1 at 2.48, 2 at 2.52 and 2 at 2.57 Å)", "P2": "5 Ni (1 at 2.23 and 4 at 2.32 Å) and 4 Mn (1 at 2.39, 1 at 2.41 and 2 at 2.59 Å)", "P3": "3 Ni (1 at 2.23, 1 at 2.25 and 1 at 2.28 Å) and 6 Mn (2 at 2.50, 2 at 2.54 and 2 at 2.55 Å) [PNi₃Mn₆ tricapped trigonal prism]"}, "lowest_mixture_of_other_formulas": [{"formula": "Mn3NiP2", "space_group": "Pmc2_1", "share_of_atoms": 0.667, "formation_energy_eV_per_atom": -0.607, "structure_is_from": "the Materials Project"}, {"formula": "Ni2P", "space_group": "Fm-3m", "share_of_atoms": 0.333, "formation_energy_eV_per_atom": -0.524, "structure_is_from": "Alexandria"}], "energy_above_that_mixture_meV_per_atom": -56}, "notes_on_the_results": {"notes": ["Through its 5 P, Mn1 shares edges with 7 Mn and 5 Ni, and corners with 8 Mn (Mn–P–Mn 135 to 141°) and 8 Ni. Through its 5 P, Mn2 shares edges with 6 Mn and 6 Ni, and corners with 7 Mn (Mn–P–Mn 124 to 141°) and 9 Ni. Through its 5 P, Mn3 shares edges with 5 Mn and 7 Ni, and corners with 11 Mn (Mn–P–Mn 124 to 140°) and 5 Ni. Through its 4 P, Ni1 shares edges with 7 Mn and 1 Ni, and corners with 5 Mn and 11 Ni (Ni–P–Ni 101 to 142°). Through its 4 P, Ni2 shares edges with 5 Mn and 3 Ni, and corners with 8 Mn and 8 Ni (Ni–P–Ni 101 to 142°). Through its 4 P, Ni3 shares edges with 6 Mn and 2 Ni, and corners with 9 Mn and 7 Ni (Ni–P–Ni 105 to 127°).", "The formation energy is relative to antiferromagnetic δ-Mn (lower in r²SCAN than its usual form), ferromagnetic fcc Ni and black P (measured enthalpies usually start from red P or else from white P, which lies higher).", "The Ni₂P in the mixture lies 33 meV per atom below a measured form, which is in space group P-62m (COD 1537576).", "Another structure of this formula, one from the Materials Project in space group Pnma, lies 5 meV per atom below the crystal, which counts as a tie, and has nearly the same volume."]}, "run_times": {"relaxation_and_ground_state": ["The learned potential PET-OMat, first guess at the structure, which DFT may not use (18 atoms): 8 s on 4 vCPUs (Intel Xeon).", "r²SCAN single point (18 atoms, 48 k-points, spin-polarised): 49 s on 4 vCPUs (Intel Xeon).", "r²SCAN single point, 55 runs (spin-polarised): from 8 s (18 atoms, 210 k-points, light settings) to 84 s (36 atoms, 108 k-points, light settings) on 16 vCPUs, summing to 34 min.", "r²SCAN relaxation, 5 runs (spin-polarised): from 63 s (18 atoms, 180 k-points, 5 steps) to 3.0 min (36 atoms, 100 k-points, 6 steps) on 16 vCPUs (Intel Xeon), summing to 10 min.", "r²SCAN single point with band energies (36 atoms, 210 k-points, bands at 165 k-points, spin-polarised): 2.8 min on 16 vCPUs (Intel Xeon).", "Together these used 13 vCPU-hours."]}}